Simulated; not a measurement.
{"formula": "La2Zr2O7", "space_group": "Fd-3m", "property": "point defect", "of": {"defect": "Cl on O's site", "site": ["O", "48f", 0.4184, 0.125, 0.125]}, "method": {"name": "r²SCAN supercell at one k-point, searched from several starting structures in PBEsol, corrected for its size, and set against HSE06's band edges", "program": "VASP 6.6.1, with our DFT code for the band edges and the permittivity, and pydefect 0.10.1 for the correction", "known_error": "Twenty donors' levels were 0.15 eV from measured ones on average, but the seven deeper than 0.1 eV were 0.4 off and the worst 1.4; formation energies were 0.5 eV off for Schottky and Frenkel pairs, nearly all in halides, and a like calculation of neutral oxygen vacancies was 0.8 eV off."}, "notes": ["The remaining notes are on the crystal's structure and ground state.", "The gap in r²SCAN is typically 20 to 30% too narrow, by our tests."], "caution": "Some of these results are doubtful; see the notes after them.", "values": {"host_band_gap_eV": 5.6, "stable_charges": [1], "further_charges_may_be_stable": true, "transition_levels": [], "formation_energy_with_fermi_level_at_valence_band_top_eV": {"+1": -2.22}, "formation_energy_with_fermi_level_in_mid_gap_eV": 0.58, "growth_for_these_energies": {"favours_the_defect": "most", "chemical_potentials_from_elements_at_0_K_eV": {"Cl": -3.56, "O": -5.42}, "in_equilibrium_with": ["solid ZrO₂ from the Materials Project", "solid ZrO (structure by analogy)", "solid LaOCl from the Materials Project"]}}, "structure": {"origin_choice": 2, "cell": {"a": 10.814}, "sites": [["La", "16c", 0, 0, 0], ["Zr", "16d", 0.5, 0.5, 0.5], ["O", "8a", 0.125, 0.125, 0.125], ["O", "48f", 0.4184, 0.125, 0.125]], "relaxed_in": "r²SCAN", "starting_structure": "a measured one from the Crystallography Open Database"}, "ground_state": {"method": "r²SCAN", "program": "our DFT code", "energy_above_hull_meV_per_atom": 0, "magnetic_order": "none"}, "notes_on_the_results": {"notes": ["Charges from +1 to −1 were calculated, in a supercell of 88 atoms whose images lie 10.8 Å apart. There, at one mean-value k-point, away from Γ, VASP relaxed nine defect structures with PBEsol, and then, with r²SCAN, the best at each charge that the defect held. A relaxation stops, often at its first step in the second functional, once it is predicted to gain under 4 meV more in the first or 8 meV in the second, and that gain is counted. One that runs out of steps may have up to 50 meV left. The size correction (after Kumagai and Oba) uses a static permittivity of 30. Of two sites it is on the one that is lowest at a charge of +1, by 2.16 eV in PBEsol. Its other charges were started only there, and on another site its levels may differ.", "Aligned by the mean electrostatic potential, HSE06's valence-band top lies 0.73 eV below r²SCAN's, and its conduction-band bottom 0.32 eV above r²SCAN's, whose gap is 4.55 eV with the supercell's settings. Unless it is said below, a deep level stays put while those edges move, so its depth changes by that edge's shift.", "At a charge of +1, it has 2 Zr at 2.49 Å, 2 La at 2.86 Å and 4 O at 2.86 Å, where O had 2 Zr at 2.11 Å, 2 La at 2.64 Å and 4 O at 2.78 Å. At a charge of −1, it has 2 Zr at 2.48 to 2.53 Å, 4 O at 2.80 to 2.88 Å and 2 La at 2.89 Å, where O had 2 Zr at 2.11 Å, 2 La at 2.64 Å and 4 O at 2.78 Å.", "The following capture's numbers are only for information, and aren't settled, since the energy of one of its two charges isn't. At a charge of 0 the defect can capture a hole from the valence-band top, which frees 4.37 eV. The atoms then move, by 3.1 amu^½ Å in mass-weighted distance, and give 1.35 eV to phonons, so the emission peaks at 3.03 eV. Of that relaxation, 0.33 eV is the correction for the cell's size, mostly for the ions' polarisation beyond it. The motion and its forces are only those within the cell. By the forces that set off that motion, the phonons' mean energy is 52 meV, and so the Huang–Rhys factor is 26. That makes the band 0.62 eV wide at half its height in the cold, and 0.71 eV at 300 K. The two states' parabolas cross 1.7 eV up, which is the classical barrier to capture without light. Any error in HSE06's gap passes into these energies. This capture is at the level (+1/0), 4.37 eV above the valence-band top and 1.23 eV below the conduction-band bottom. That isn't among the levels above, since the state at a charge of 0 misses being stable by 0.05 eV where it comes nearest. In that state the electron traps itself. It is shared by two Zr, which close from 3.57 to 3.36 Å and hold 25% of its orbital each.", "At a charge of −1, but for the move of the conduction-band bottom to HSE06's, electrons are bound hardly more deeply than in the perfect crystal, if at all, and may lie on the host. So that charge isn't counted. Whether a charge more negative than +1 is stable isn't known, since that turns on an energy that this method can't give.", "These numbers aren't settled, and are only for information. With the Fermi level at the valence-band top, the formation energy came out at 2.15 eV at a charge of 0 and 6.42 eV at −1. Counted from the valence-band top, the runs put the level (+1/−1) at 4.32 eV.", "Cl₂ and O₂ are taken as no richer than at 1000 K and 1 bar, and all else is at 0 K. With the Fermi level less than 2.22 eV above the valence-band top its energy is below zero, so it would form until it had pushed the Fermi level back.", "Only the nearest neighbours are listed, so longer bonds may be left out. HSE06 often makes so wide a gap too narrow, by a few tenths of an eV or, in the widest, by over 2 eV, so levels may lie further from one edge or both than is given, and one just inside the true gap may be missed. The edges' error also passes into the formation energies of charged states, and of those with a shallow or localised carrier.", "The remaining notes are on the crystal's structure and ground state.", "Learned potentials relaxed some other structures of this formula and put them higher, and DFT didn't calculate them, so one may still be lower."]}, "run_times": {"this_property": ["Our DFT code, r²SCAN single point (22 atoms, 3×3×3 k-mesh): 5 s on 4 vCPUs (AMD EPYC).", "Our DFT code, HSE06 single point (22 atoms, 16 k-points): 23 s on 16 vCPUs (AMD EPYC).", "Our DFT code, r²SCAN single point with band energies (22 atoms, 4×4×4 k-mesh, bands at 4 k-points): 12 s on 4 vCPUs (AMD EPYC).", "Our DFT code, r²SCAN DFPT Γ-point phonons, permittivity and Born charges with their ground state (22 atoms, 3×3×3 k-mesh, further k-points of its own for the field's response): 35 s on 16 vCPUs (AMD EPYC).", "pydefect, finite-size charge corrections, 12 runs: 2 to 6 s each on 4 vCPUs (AMD EPYC), summing to 38 s.", "Its runs, timed or not, include those on the perfect crystal, and any on an element, but not those behind its hull of competing phases."]}}